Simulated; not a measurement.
{"formula": "Mg8InSn4", "space_group": "Pm-3m", "property": "orbital make-up of the electronic states", "method": {"name": "r²SCAN, with Löwdin's projections of the states", "program": "our DFT code", "known_error": "In our tests on 61 crystals, our DFT code and VASP agreed within 0.05 eV on a centre and 1 point on a share nine times in ten, but another choice of orbitals often changes a share by 10 to 60% of itself, and typically moves a centre by 0.1 eV, or by 0.3 for an early metal's d and 0.7 for a metal's p."}, "notes": ["Our DFT code projects the states on free atoms' orbitals, made orthogonal by Löwdin's method, and our own script averages over energy, so counts and shares are approximate.", "A shell's centre is the mean energy of the middle 80% of its filled states, over all its element's atoms, and its marks are the means around their 10% and 90% points. Its count includes its share of the bonds, so a formally empty shell has one too.", "Energies are from the Fermi level, and states are counted down to −17 eV. A shell may have gaps between its marks, so its centre is a mean and needn't be a level. Weight in a distant band can pull a mark far out, and the centre too.", "Densities of states are of both spins, and are converged to about 5%, except beside narrow peaks and in dips. Those at the Fermi level are averaged over about 0.1 eV, so beside a steep edge they take in its tail.", "These states are calculated without spin–orbit coupling, which would split In 5p and Sn 5p."], "caution": "Some of these results are doubtful; see the notes after them.", "values": {"filled_shells": {"In 5s": {"electrons_per_atom": 1.7, "centre_eV": -5.47, "lower_mark_eV": -9.5, "upper_mark_eV": -1.1}, "In 5p": {"electrons_per_atom": 2.7, "centre_eV": -4.09, "lower_mark_eV": -8.6, "upper_mark_eV": -0.8}, "Sn 5s": {"electrons_per_atom": 1.7, "centre_eV": -8.02, "lower_mark_eV": -9.4, "upper_mark_eV": -3.8}, "Sn 5p": {"electrons_per_atom": 4.3, "centre_eV": -2.95, "lower_mark_eV": -5.1, "upper_mark_eV": -1.3}}, "states_at_the_fermi_level_per_eV_per_atom": 0.28, "mean_states_per_eV_per_atom_in_ranges_from_the_fermi_level": {"−1.5 to 0 eV": 0.21, "−0.3 to 0 eV": 0.2, "0 to 0.3 eV": 0.34, "0 to 1.5 eV": 0.45}, "shares_at_the_fermi_level_percent": {"In 5p": 24, "Sn 5p": 14, "Sn 5s": 6, "In 5s": 2, "the rest": 54}, "states_at_the_fermi_level_per_eV_per_atom_of_its_element": {"In 5s": 0.078, "In 5p": 0.86, "Sn 5s": 0.057, "Sn 5p": 0.13}}, "structure": {"cell": {"a": 6.9}, "sites": [["Mg", "8g", 0.2547, 0.2547, 0.2547], ["In", "1a", 0, 0, 0], ["Sn", "1b", 0.5, 0.5, 0.5], ["Sn", "3d", 0.5, 0, 0]], "relaxed_in": "r²SCAN", "starting_structure": "a calculated one from the Alexandria database"}, "ground_state": {"method": "r²SCAN", "program": "our DFT code", "energy_above_hull_meV_per_atom": 79, "magnetic_order": "none"}, "notes_on_the_results": {"notes": ["Within 1.5 eV of the Fermi level the density of states, per eV and atom and averaged over about 0.1 eV, is highest (0.59) at +1.20 eV. Within 1.5 eV of the Fermi level it is lowest (0.021) at −0.60 eV.", "The rest of the states lies in shells that aren't named, such as most elements' outer s, or in no orbital, as between the atoms. At the Fermi level it is so large that the named shells are a poor description. Most metals' empty p shells aren't projected on, so their neighbours' counts and shares take in part of that weight."]}, "run_times": {"this_property": ["Our DFT code, r²SCAN single point with density of states (13 atoms, 5×5×5 k-mesh, 10×10×10 k-mesh for the density of states): 12 s on 16 vCPUs (AMD EPYC)."]}}